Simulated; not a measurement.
{"formula": "RbPbBr2Cl", "space_group": "I4/mcm", "property": "refractive index and optical absorption", "method": {"name": "r²SCAN with spin–orbit coupling, by independent particles, with the shift that would give HSE06's gap without the coupling, and without excitons, local fields or phonons", "program": "dft", "known_error": "In our tests it missed 15 measured gaps of compounds of Tl, Pb or Bi by 0.4 eV on average, mostly too low, and eight refractive indices were 4% too high."}, "notes": ["Each transition is smeared by 0.1 eV, which limits how well an onset is placed.", "If this is a halide perovskite, its gap with the coupling is far too narrow: in our tests by 0.5 eV with germanium, and in static cubic cells by 1.1 to 2.1 with tin and 1.5 with lead.", "The remaining notes are on the crystal's structure and ground state.", "Without spin–orbit coupling, the gap in r²SCAN+rVV10 of a halide of Tl or Pb is typically about 10% too narrow.", "With spin–orbit coupling a gap in r²SCAN+rVV10 is usually too narrow, so it needn't be nearer the real one than the gap without."], "caution": "Some of these results are doubtful; see the notes after them.", "values": {"refractive_index_at_long_wavelengths": 2.04, "electronic_permittivity": 4.15, "refractive_index_at_589_nm": 2.22, "refractive_index_at_589_nm_by_polarisation": {"across c": 2.26, "along c": 2.16}, "birefringence_at_long_wavelengths": 0.06, "birefringence_at_589_nm": 0.093, "abbe_number": null, "onset_of_direct_absorption_at_1_per_μm_eV": 1.78, "onset_above_band_gap_eV": 0.1, "onset_of_direct_absorption_at_10_per_μm_eV": 2.92, "direct_absorption_at_589_nm_per_μm": 2.1, "efficiency_of_an_ideal_solar_cell_0.5_μm_thick_by_direct_absorption_percent": 24.7}, "structure": {"cell": {"a": 8.075, "c": 11.376}, "sites": [["Rb", "4b", 0, 0.5, 0.25], ["Pb", "4c", 0, 0, 0], ["Br", "8h", 0.1758, 0.6758, 0], ["Cl", "4a", 0, 0, 0.25]], "relaxed_in": "r²SCAN+rVV10", "starting_structure": "a calculated one, made by putting other elements into a structure from the Materials Project or the Crystallography Open Database and relaxing it with the learned potential PET-OMat"}, "ground_state": {"method": "r²SCAN+rVV10", "program": "dft", "energy_above_hull_meV_per_atom": 54, "magnetic_order": "none"}, "notes_on_the_results": {"notes": ["Every transition is moved up by 0.28 eV, which without the coupling would make the least direct gap 2.82 eV, as in HSE06. The coupling narrows r²SCAN's least direct gap by 1.14 eV, to 1.40 eV, which the shift makes 1.69 eV. It narrows r²SCAN's band gap by 1.14 eV, and the same change turns the 2.82 eV in HSE06 into 1.69 eV.", "The polarisations' onsets lie close together: their spread, from where one reaches 1 per μm to where all do, is 0.01 eV.", "Up to 9 eV, the mean ε₂, smoothed by 0.1 eV, has a peak of 4.6 at 4.6 eV.", "Light of 589 nm lies above the direct gap, so the index there is the real part of a complex one, which we haven't tested and which can change fast with the wavelength. The mean index rises by 0.0776 from 656 to 486 nm, for an Abbe number of 15.8, which doesn't count, since the crystal absorbs at or near those wavelengths.", "Sunlight (AM1.5G) offers 22.9 mA/cm² above the band gap of 1.69 eV, of which a film 500 nm thick on a mirror, with no reflection at its front, absorbs 19.4. With only the radiative loss of a perfect absorber with that gap, a film's efficiency would be 24.7%.", "Without the coupling, by the same functional and shift, absorption would reach 1 per μm at 2.89 eV, which is 0.07 eV above its band gap of 2.82 eV; the spread between polarisations would be 0.08 eV; the index at 589 nm would be 2.08; the Abbe number would be 9.8; a film's efficiency would be 5.9%."]}, "run_times": {"this_property": ["r²SCAN single point, 2 runs (10 atoms): 7 s (3×3×3 k-mesh) and 11 s (5×5×5 k-mesh) on 4 vCPUs (Intel Xeon).", "r²SCAN single point with band energies, 2 runs (10 atoms, 3×3×3 k-mesh): 8 s (bands at 3 k-points) and 17 s (bands at 37 k-points) on 4 vCPUs (Intel Xeon).", "HSE06 single point with band energies (10 atoms, 3×3×3 k-mesh, bands at 3 k-points): 11 s on 16 vCPUs (Intel Xeon).", "r²SCAN+SOC single point with band energies (10 atoms, 3×3×3 k-mesh, with a search for the band edges over many further k-points): 20 s on 16 vCPUs (Intel Xeon).", "r²SCAN+SOC single point with independent-particle optics (10 atoms, 75 k-points, 4,800-point k-mesh for the optics, 214 bands): 6.8 min on 16 vCPUs (AMD EPYC).", "r²SCAN single point with independent-particle optics (10 atoms, 75 k-points, 4,800-point k-mesh for the optics, 107 bands): 89 s on 16 vCPUs (Intel Xeon).", "r²SCAN single point with independent-particle optics (10 atoms, 75 k-points, 107 bands, k·p interpolation between the k-points): 64 s on 4 vCPUs (Intel Xeon).", "Together these used 2.5 vCPU-hours."]}}